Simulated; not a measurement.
{"formula": "Y4InTe2", "space_group": "Cmcm", "property": "optical response and colour of a metal", "method": {"name": "r²SCAN+rVV10", "program": "dft", "known_error": "In our tests on 21 metals, its reflectance near 633 nm missed the measured one by 4 percentage points in the median, but by 19 to 28 in copper, TiN and AuAl₂, and in an earlier test by 38 in VN."}, "notes": ["The spectrum is that of independent particles, without local fields or spin–orbit coupling. The free electrons' damping isn't calculated, but taken as 0.1 eV. The transitions between bands are smeared by 0.1 eV, and their lifetimes, which would smooth peaks and dips, are left out.", "A reflectance is a flat surface's at normal incidence, and the colour is that of its mirror reflection in daylight. They and ε are means over polarisations. The film is free-standing and has that mean ε, and the sunlight is AM1.5G. The sphere is far smaller than the wavelength, and a value for a range is a mean over photon energy.", "The lowest plasmon is taken as the first energy at which ε₁ rises through zero with an ε₂ under 2, or under 5 if that zero is sharp. The strongest peak of energy loss can lie far higher. Over 8 eV ε₁ often grazes zero, so the plasmon can be many eV wide, and another zero could have counted. Its energy hasn't been tested against measurement."], "structure": {"cell": {"a": 4.208, "b": 13.95, "c": 14.482}, "sites": [["Y", "4a", 0, 0, 0], ["Y", "4c", 0, 0.439, 0.25], ["Y", "8f", 0, 0.2793, 0.6321], ["In", "4c", 0, 0.101, 0.25], ["Te", "8f", 0, 0.359, 0.0595]], "relaxed_in": "r²SCAN+rVV10", "starting_structure": "a calculated one from the Alexandria database"}, "values": {"unscreened_plasma_energy_of_free_electrons_eV": 2.05, "least_unscreened_plasma_energy_over_polarisations_eV": 1.48, "polarisation_of_plasmon_and_onset": "along a", "lowest_plasmon_eV": 13.78, "interband_onset_eV": null, "reflectance_percent": {"450 nm": 33, "550 nm": 41, "633 nm": 42, "650 nm": 44}, "permittivity_at_633_nm": {"ε1": 0.75, "ε2": 11}, "interband_ε2": {"0.5 eV": 55, "0.75 eV": 25, "1 eV": 17, "1.25 eV": 12, "1.5 eV": 15, "2 eV": 10, "3 eV": 7.9, "5 eV": 6.8}, "colour_CIELAB": {"L*": 70, "a*": -4, "b*": 7, "C*": 8}, "sunlight_absorbed_by_an_opaque_piece_percent": 54, "daylight_through_a_10_nm_film_percent": 39, "width_of_hyperbolic_range_eV": 0.0, "absorption_of_a_small_sphere_in_water_um2_per_um3": {"400 to 700 nm": 21, "700 to 1350 nm": 8.4}, "mean_interband_ε2_from_800_to_2500_nm": 21}, "ground_state": {"method": "r²SCAN+rVV10", "program": "dft", "energy_above_hull_meV_per_atom": 109, "magnetic_order": "none"}, "notes_on_the_results": {"notes": ["The free electrons' plasma energy is 2.05 eV (2.5 along a, 2.0 along b and 1.5 along c). The plasmon is given for light polarised along a, where the crystal conducts best. That polarisation's ε₁ first rises through zero at 1.87 eV, but with an ε₂ of 9.6 that is too damped to count as a plasmon. The lowest zero that is sharp, or has little loss, is the plasmon at 13.78 eV.", "Up to 8 eV, the mean ε₂ of the transitions between bands has a local peak of 18 at 1.6 eV. For light polarised along a, the ε₂ of the transitions between bands is already over 1 at 0.3 eV, the lowest energy that is looked at, so no onset is given. A clear window, in which it stays under 1 just above the plasmon, is looked for only where the plasmon lies under 5 eV.", "At 633 nm, depending on the polarisation, it reflects 38% along a, 42% along b and 46% along c, a contrast of 8 points.", "The absorption of a small sphere of it in water has no strong, clear peak between 0.5 and 5 eV, but rises to 62 μm² per μm³ by 5 eV. The sphere's plasmon needs ε₁ near −3.5 and a small ε₂.", "From 0.68 eV to 1.90 eV, ε₁ is negative for one polarisation and positive for another, and that is the widest of several such stretches. But to count as hyperbolic it has to be larger in size than ε₂ in both, and no such range is 0.05 eV wide. Within that stretch it comes nearest at 1.08 eV, where ε is −13 + 17i along a, −5.5 + 13i along b and 9.8 + 13i along c."]}, "run_times": {"this_property": ["r²SCAN+rVV10 single point with independent-particle optics (14 atoms, 180 k-points, 246 bands, k·p interpolation between the k-points): 2.0 min on 16 vCPUs (Intel Xeon)."]}}